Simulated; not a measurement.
{"formula": "Ni3ZrS3", "space_group": "R-3", "property": "plasma frequency and Fermi velocity", "method": {"name": "r²SCAN", "program": "The DFT code and BoltzTraP2 26.3.1", "known_error": "In our tests on 28 metals, its plasma frequencies missed the measured ones by 13% in the median and were mostly too high, most of all in the magnets Fe and FeSn, at 1.7 and 2.6 times the measured."}, "notes": ["BoltzTraP2 interpolated the bands from 98 irreducible k-points. The sums over the Fermi surface are at 300 K, without spin–orbit coupling. The plasma frequency is Drude's, unscreened. All electrons are taken to have one mean free path λ, which isn't calculated. Correlations that make electrons heavier are left out.", "These are the figures of the magnetic order that is given, and can change much with that order.", "The remaining notes are on the crystal's structure and ground state.", "r²SCAN can give a metal moments that are too large, or that the real one lacks, and can choose the wrong order."], "values": {"plasma_frequency_eV": 2.08, "rms_fermi_velocity_1e5_m_per_s": 3.28, "resistivity_times_mean_free_path_1e-16_ohm_m2": 38.5, "lowest_plasma_frequency_eV": 1.14, "highest_plasma_frequency_eV": 2.42, "resistivity_times_mean_free_path_along_best_axis_1e-16_ohm_m2": 28.6, "resistivity_times_mean_free_path_along_worst_axis_1e-16_ohm_m2": 124}, "structure": {"cell": {"a": 6.303, "c": 18.167}, "sites": [["Ni", "18f", 0.0029, 0.347, 0.3772], ["Zr", "6c", 0, 0, 0.1669], ["S", "18f", 0.0012, 0.3252, 0.5836]], "relaxed_in": "r²SCAN", "starting_structure": "a calculated one from the Alexandria database"}, "ground_state": {"method": "r²SCAN", "program": "dft", "energy_above_hull_meV_per_atom": 72, "magnetic_order": "antiferromagnetic"}, "notes_on_the_results": {"notes": ["The plasma frequency is 2.42 eV in the ab plane and 1.14 along c, with a root mean square of 2.08. On their own k-mesh, these sums have 0.23 states per eV and atom at the Fermi level.", "The resistivity times λ is 28.6 × 10⁻¹⁶ Ω m² in the ab plane and 124 along c, with a harmonic mean of 38.5."]}, "run_times": {"this_property": ["r²SCAN single point with band energies, 3 runs (28 atoms, 256 k-points, spin-polarised): from 45 s (bands at 42 k-points) to 3.6 min (bands at 320 k-points) on 16 vCPUs, summing to 5.5 min.", "BoltzTraP2, band interpolation and Boltzmann transport, 2 runs (28 atoms, 18 bands): 4 s (98 irreducible k-points) and 5 s (42 irreducible k-points) on 4 vCPUs (AMD EPYC).", "Together these used 88 vCPU-minutes."]}}